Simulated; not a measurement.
{"formula": "Ba2Sb", "space_group": "Cmcm", "property": "Bader charges", "method": {"name": "r²SCAN+rVV10, with Bader's analysis of the density", "program": "our DFT code", "known_error": "In our tests on over 100 crystals, our DFT code's and VASP's mean charges of an element differed by 0.01 e in the median, and by about 0.3 e at most, in perchlorates, where our DFT code's match a calculation with all the electrons."}, "notes": ["Sites are numbered by element in the order of the structure's list, and are given only where an element's atoms differ by 0.05 e or more.", "A Bader charge is not an oxidation state: in a salt it's usually smaller, and in an alloy it also counts how the atoms share the space.", "Our own script averages the atoms' charges, and gives any maximum of the density on a bond between two like atoms of a non-metal or metalloid to those atoms.", "The values leave out spin–orbit coupling."], "caution": "Some of these results are doubtful; see the notes after them.", "structure": {"cell": {"a": 4.979, "b": 14.249, "c": 7.545}, "sites": [["Ba", "4a", 0, 0, 0], ["Ba", "4c", 0, 0.292, 0.25], ["Sb", "4c", 0, 0.6186, 0.25]], "relaxed_in": "r²SCAN+rVV10", "starting_structure": "a calculated one from the Alexandria database"}, "values": {"mean_charges_e": null}, "ground_state": {"method": "r²SCAN+rVV10", "program": "our DFT code", "energy_above_hull_meV_per_atom": 65, "magnetic_order": "ferromagnetic", "kind_of_order_is_decided_in_this_method": false}, "notes_on_the_results": {"notes": ["A run for this analysis departs from the ground state's: a moment differs by 0.45 μB. So one of the two isn't converged, or they are in different states. For that reason its figures, which follow, don't count as the crystal's values.", "Bader charges, in e, as each element's mean: Ba +0.96 and Sb −1.92.", "Where an element's atoms differ, their charges by site are: Ba1 +0.76 and Ba2 +1.16.", "The atoms' regions have mean volumes, in Å³, of: Ba 37.4 and Sb 59.0.", "The remaining notes are on the crystal's structure and ground state.", "Another structure of this formula, one from the Materials Project in space group I4/mmm, lies 43 meV per atom below the crystal.", "DFT often gives a metal weak moments that the real one lacks, so this one's may not be real."]}, "run_times": {"this_property": ["Our DFT code, r²SCAN+rVV10 single point with Bader charges, 2 runs (6 atoms, 320 k-points, spin-polarised): 53 to 79 s each on 16 vCPUs (Intel Xeon)."]}}